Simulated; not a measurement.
{"formula": "ScPd2Al", "space_group": "P4/mmm", "property": "electric field gradients and quadrupole couplings", "method": {"name": "r²SCAN", "program": "our DFT code", "known_error": "In our tests on 74 crystals, 83 quadrupole couplings of various elements lay typically 10% from the measured ones, and within 25% four times in five, though small ones can be far off."}, "notes": ["The gradients are for atoms at rest. Vzz is the tensor's principal value of largest size. A coupling is the size of eQVzz/h, for the isotope's tabulated quadrupole moment Q (Stone, IAEA, INDC(NDS)-0833, 2021).", "The gradient at Pd is what is left of large parts that cancel. In our repeats of gradients over 0.3 × 10²¹ V/m² that passed our other checks, our DFT code's and VASP's sizes differed by over a quarter at 3 of 36 sites of Pd and 12 of 55 of Pt."], "caution": "Some of these results are doubtful; see the notes after them.", "structure": {"cell": {"a": 3.179, "c": 6.352}, "sites": [["Sc", "1a", 0, 0, 0], ["Pd", "2h", 0.5, 0.5, 0.2721], ["Al", "1b", 0, 0, 0.5]], "relaxed_in": "r²SCAN", "starting_structure": "a calculated one from the Alexandria database"}, "values": {"sites": {"Sc": {"Vzz_1e21_V_per_m2": 0.06, "asymmetry": 0.0, "isotope": "45Sc", "quadrupole_coupling_size_MHz": 0.345, "highest_NQR_line_MHz": 0.074}, "Pd": {"Vzz_1e21_V_per_m2": -2.4, "asymmetry": 0.0, "isotope": "105Pd", "quadrupole_coupling_size_MHz": 38.4, "highest_NQR_line_MHz": 11.5}, "Al": {"Vzz_1e21_V_per_m2": -0.75, "asymmetry": 0.0, "Vzz_axis": "along c", "isotope": "27Al", "quadrupole_coupling_size_MHz": 2.66, "highest_NQR_line_MHz": 0.797}}}, "ground_state": {"method": "r²SCAN", "program": "our DFT code", "energy_above_hull_meV_per_atom": 77, "magnetic_order": "none"}, "notes_on_the_results": {"notes": ["By Löwdin's projections, Al's p orbital along the axis of Vzz holds 0.89 electrons, and the two across it 0.75 each on average. These counts move charge from anions to cations, so they compare only between sites with like neighbours, and to about 0.03 electron. In our tests an imbalance of under 0.2 electron followed the gradient poorly.", "At Sc and Pd, a coarser mesh of k-points may change the gradient by up to a quarter, or by 0.04 × 10²¹ V/m² where it is small.", "The remaining notes are on the crystal's structure and ground state.", "The crystal lies 77 meV per atom above another structure of this formula, one from the Materials Project in space group Fm-3m."]}, "run_times": {"this_property": ["Our DFT code, r²SCAN single point with electric field gradients (4 atoms, 15,000 k-points): 9 s on 16 vCPUs (Intel Xeon).", "Our DFT code, r²SCAN single point with electric field gradients (4 atoms, 5,832 k-points): 21 s on 4 vCPUs (Intel Xeon).", "Our DFT code, r²SCAN single point (4 atoms, 3,150 k-points): 13 s on 4 vCPUs (Intel Xeon).", "Together these used 4.7 vCPU-minutes."]}}